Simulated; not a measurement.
{"formula": "ZrNF", "space_group": "R-3m", "property": "Bader charges", "method": {"name": "r²SCAN, with Bader's analysis of the density", "program": "our DFT code", "known_error": "In our tests on over 100 crystals, our DFT code's and VASP's mean charges of an element differed by 0.01 e in the median, and by about 0.3 e at most, in perchlorates, where our DFT code's match a calculation with all the electrons."}, "notes": ["A Bader charge is not an oxidation state: in a salt it's usually smaller, and in an alloy it also counts how the atoms share the space.", "Our own script averages the atoms' charges, and gives any maximum of the density on a bond between two like atoms of a non-metal or metalloid to those atoms.", "The remaining notes are on the crystal's structure and ground state.", "The gap in r²SCAN is typically 20 to 30% too narrow, by our tests."], "caution": "The crystal's structure or ground state is in some doubt; see the notes after the results.", "values": {"mean_charges_e": {"Zr": 2.51, "N": -1.67, "F": -0.83}, "mean_basin_volumes_Å3": {"Zr": 10.6, "N": 13.5, "F": 11.3}}, "structure": {"cell": {"a": 3.651, "c": 18.371}, "sites": [["Zr", "6c", 0, 0, 0.2362], ["N", "6c", 0, 0, 0.1199], ["F", "6c", 0, 0, 0.3673]], "relaxed_in": "r²SCAN", "starting_structure": "a calculated one from the Alexandria database"}, "ground_state": {"method": "r²SCAN", "program": "our DFT code", "energy_above_hull_meV_per_atom": 40, "magnetic_order": "none"}, "notes_on_the_results": {"notes": ["The remaining notes are on the crystal's structure and ground state.", "The crystal lies 40 meV per atom above another structure of this formula, one from the Materials Project in space group P2_1/c."]}, "run_times": {"this_property": ["Our DFT code, r²SCAN single point with Bader charges (6 atoms, 500 k-points): 5 s on 4 vCPUs (AMD EPYC)."]}}